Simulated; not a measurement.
{"formula": "VMo5Si2", "space_group": "P-4m2", "property": "optical response and colour of a metal", "method": {"name": "r²SCAN", "program": "dft", "known_error": "In our tests on 21 metals, its reflectance near 633 nm missed the measured one by 4 percentage points in the median, but by 19 to 28 in copper, TiN and AuAl₂, and in an earlier test by 38 in VN."}, "notes": ["The spectrum is that of independent particles, without local fields or spin–orbit coupling. The free electrons' damping isn't calculated, but taken as 0.1 eV. The transitions between bands are smeared by 0.1 eV, and their lifetimes, which would smooth peaks and dips, are left out.", "A reflectance is a flat surface's at normal incidence, and the colour is that of its mirror reflection in daylight. They and ε are means over polarisations. The film is free-standing and has that mean ε, and the sunlight is AM1.5G. The sphere is far smaller than the wavelength, and a value for a range is a mean over photon energy.", "The lowest plasmon is taken as the first energy at which ε₁ rises through zero with an ε₂ under 2, or under 5 if that zero is sharp. The strongest peak of energy loss can lie far higher. Over 8 eV ε₁ often grazes zero, so the plasmon can be many eV wide, and another zero could have counted. Its energy hasn't been tested against measurement."], "structure": {"cell": {"a": 4.877, "c": 4.798}, "sites": [["V", "1a", 0, 0, 0], ["Mo", "1d", 0, 0, 0.5], ["Mo", "4k", 0.2493, 0.5, 0.2496], ["Si", "2g", 0, 0.5, 0.7537]], "relaxed_in": "r²SCAN", "starting_structure": "a calculated one from the Open Quantum Materials Database"}, "values": {"unscreened_plasma_energy_of_free_electrons_eV": 5.1, "least_unscreened_plasma_energy_over_polarisations_eV": 4.97, "polarisation_of_plasmon_and_onset": "none, as they are those of the mean ε", "lowest_plasmon_eV": 21.96, "interband_onset_eV": null, "reflectance_percent": {"450 nm": 58, "550 nm": 61, "633 nm": 61, "650 nm": 61}, "permittivity_at_633_nm": {"ε1": 6.8, "ε2": 37}, "interband_ε2": {"0.5 eV": 65, "0.75 eV": 48, "1 eV": 40, "1.25 eV": 32, "1.5 eV": 36, "2 eV": 36, "3 eV": 26, "5 eV": 11}, "colour_CIELAB": {"L*": 82, "a*": 0, "b*": 2, "C*": 2}, "sunlight_absorbed_by_an_opaque_piece_percent": 38, "daylight_through_a_10_nm_film_percent": 12, "width_of_hyperbolic_range_eV": 0.0, "absorption_of_a_small_sphere_in_water_um2_per_um3": {"400 to 700 nm": 8.5, "700 to 1350 nm": 3.5}, "mean_interband_ε2_from_800_to_2500_nm": 42}, "ground_state": {"method": "r²SCAN", "program": "dft", "energy_above_hull_meV_per_atom": 0, "magnetic_order": "none"}, "notes_on_the_results": {"notes": ["The free electrons' plasma energy is 5.10 eV (5.2 across c and 5.0 along c). The mean ε₁ first rises through zero at 1.03 eV, but with an ε₂ of 42 that is too damped to count as a plasmon. The lowest zero that is sharp, or has little loss, is the plasmon at 21.96 eV.", "The mean ε₂ of the transitions between bands is already over 1 at 0.3 eV, the lowest energy that is looked at, so no onset is given. A clear window, in which it stays under 1 just above the plasmon, is looked for only where the plasmon lies under 5 eV.", "The absorption of a small sphere of it in water has no strong, clear peak between 0.5 and 5 eV, but rises to 46 μm² per μm³ by 5 eV. The sphere's plasmon needs ε₁ near −3.5 and a small ε₂.", "From 2.50 eV to 3.07 eV, ε₁ is negative for one polarisation and positive for another, and that is the widest of several such stretches. But to count as hyperbolic it has to be larger in size than ε₂ in both, and no such range is 0.05 eV wide. Within that stretch it comes nearest at 2.64 eV, where ε is −1.5 + 29i across c and 1.3 + 26i along c."]}, "run_times": {"this_property": ["r²SCAN single point with independent-particle optics (8 atoms, 500 k-points, 114 bands, k·p interpolation between the k-points): 88 s on 4 vCPUs (AMD EPYC)."]}}